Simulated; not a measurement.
{"material": "amorphous Ge₅₄Ti₄₀Hf₆ oxide", "family": "optical oxide films and glasses", "design": {"base": "Ge", "second": "Ti", "second_percent": 40, "third": "Hf", "third_percent": 6, "fourth": null, "fourth_percent": 0}, "nominal_atomic_percent": {"Ge": 18.0, "Hf": 2.0, "O": 66.67, "Ti": 13.33}, "method": "One cell of this glass, which learned potentials quenched from the melt and DFT then relaxed. One cell's values scatter about the glass's. Springs kept the hot anions from pairing. So fast a quench leaves more disorder than a real glass has, and the composition may really crystallise or unmix. VASP then calculated the cells in r²SCAN+rVV10 at one k-point, without spin. A cell counts as relaxed if no force is over 0.15 eV/Å. A learned potential proposes how the ions follow a strain or a field, and directions in which it slides are pinned. That can leave one cell's modulus a fifth too high. The moduli are Voigt's averages, an upper bound. Neighbours are counted within 1.32 times the cation's usual distance to its three nearest anions, and their means are over the cations. The mean bond length averages each kind of bond's median. The formation energy is from the elements' crystals and molecules, whose runs had their own cutoff and k-meshes, with no correction. The electrons' responses are plain r²SCAN's. The spectrum is of independent electrons on a finer mesh, with the empty bands raised by HSE06's shift. Tauc's line is fitted where α is 30,000 to 200,000 per cm, and no gap is given where it ends well below the cells' lowest transitions. The index is at 633 nm, from ε∞ in a finite field, with that spectrum's dispersion.", "check_against_measurements": {"summary": "Against measurements on dense films and bulk glasses of oxides and oxynitrides, this method's mean error, and its root-mean-square error in a change, were: density 1% low and 5% (45 cases); Young's modulus 18% low and 21% (29 cases); index 1% high and 3% (34 cases); dielectric constant κ 3% low and 37% (76 cases); Tauc gap 13% low and 23% (31 cases, and 1 with no value). Over amorphous materials of all sorts, they were 1% high and 2% for 50 bond lengths, and 1% high and 13% for 53 coordination numbers. No formation energy or thermal conductivity was compared.", "properties": {"density": {"bar": "met", "least_change_taken_as_resolved": "12%"}, "Young's modulus": {"bar": "missed, with an error in a change of 21% (23% among films), against a bar of 11% and 64% for predicting no change", "least_change_taken_as_resolved": "26%"}, "refractive index": {"bar": "missed, with an error in a change of 4.1% among films, against a bar of 3.5% and 19% for predicting no change", "least_change_taken_as_resolved": "7%"}, "dielectric constant κ": {"bar": "missed, with an error in a change of 37% (45% among films), against a bar of 15% and 90% for predicting no change", "least_change_taken_as_resolved": "57%"}, "Tauc gap": {"bar": "missed, with an error in a change of 23%, against a bar of 9% and 39% for predicting no change", "least_change_taken_as_resolved": "26%"}, "mean bond length": {"bar": "missed, with an error in a change of 2.7% among films, against a bar of 2% and 22% for predicting no change", "least_change_taken_as_resolved": "4%"}, "mean coordination number": {"bar": "missed, with an error in a change of 13% (15% among films), against a bar of 10% and 69% for predicting no change", "least_change_taken_as_resolved": "17%"}}}, "atoms_in_the_cell": {"Ge": 18, "Hf": 2, "O": 68, "Ti": 14}, "density_g_per_cm3": 3.952, "youngs_modulus_gpa": 60.464, "mean_coordination": 4.559, "mean_bond_length_angstrom": 1.825, "formation_energy_ev_per_atom": -2.459, "static_dielectric_constant": 10.244, "refractive_index": 1.891, "tauc_gap_ev": 4.796, "bulk_modulus_gpa": 49.701, "shear_modulus_gpa": 23.305, "electronic_dielectric_constant": 3.449, "hse06_gap_between_levels_at_gamma_ev": 4.806, "failures": [], "structure_from_the_learned_potential": {"cubic_cell_side_angstrom": 11.309, "positions_angstrom": {"Ge": [[1.889, 2.721, 10.889], [3.835, 1.598, 1.625], [9.376, 10.298, 8.063], [0.389, 3.287, 4.983], [11.074, 0.904, 3.038], [0.758, 9.087, 2.86], [0.714, 9.622, 8.687], [10.415, 6.22, 3.716], [9.044, 2.229, 0.663], [5.001, 6.09, 2.229], [2.407, 9.216, 0.075], [8.942, 6.053, 11.294], [3.038, 7.37, 4.225], [8.362, 3.331, 5.167], [7.765, 1.578, 7.638], [3.389, 3.343, 5.861], [1.123, 3.437, 7.987], [7.741, 4.653, 2.41]], "Hf": [[5.302, 9.057, 0.412], [1.899, 4.169, 2.547]], "O": [[4.368, 5.854, 9.403], [10.716, 3.885, 8.179], [10.06, 2.74, 10.66], [4.593, 4.569, 5.521], [2.448, 8.707, 3.262], [4.413, 5.491, 0.723], [8.878, 5.942, 2.93], [2.928, 1.411, 0.12], [10.611, 0.612, 4.712], [2.814, 4.144, 10.304], [7.985, 3.0, 8.585], [7.66, 4.821, 5.751], [1.805, 5.747, 1.236], [3.552, 3.183, 2.303], [5.609, 10.813, 10.506], [7.22, 9.371, 0.947], [1.997, 9.884, 9.83], [10.502, 5.384, 0.49], [5.668, 7.712, 2.018], [2.129, 3.995, 4.768], [7.543, 1.985, 5.951], [5.228, 2.704, 10.029], [1.544, 5.157, 7.719], [1.837, 6.939, 5.395], [5.513, 1.424, 1.194], [3.229, 3.293, 7.659], [0.979, 8.729, 0.994], [10.054, 3.397, 5.557], [7.866, 9.573, 8.5], [10.432, 9.877, 9.387], [3.652, 10.114, 0.879], [0.761, 2.342, 3.472], [9.442, 7.709, 0.479], [1.051, 3.177, 1.018], [8.727, 5.5, 9.685], [0.032, 7.321, 2.664], [1.992, 10.86, 5.108], [3.465, 5.986, 3.188], [9.915, 6.955, 5.213], [4.603, 7.698, 4.891], [5.071, 10.393, 5.015], [3.936, 1.765, 5.429], [7.861, 1.225, 11.158], [1.243, 2.286, 9.331], [8.139, 3.254, 3.456], [6.133, 5.026, 3.015], [7.451, 8.693, 5.505], [11.19, 9.253, 4.439], [3.19, 7.64, 7.839], [5.781, 4.209, 7.862], [7.469, 6.148, 0.961], [0.116, 4.793, 3.73], [8.807, 8.728, 3.201], [8.168, 3.747, 0.948], [0.583, 10.827, 2.359], [6.471, 0.645, 8.368], [3.558, 7.842, 11.165], [9.855, 9.741, 6.448], [3.493, 0.494, 2.911], [5.76, 8.405, 9.835], [1.315, 6.831, 10.416], [0.524, 8.085, 7.862], [5.893, 6.909, 7.123], [1.079, 2.526, 6.457], [9.789, 1.343, 1.955], [9.266, 0.707, 7.85], [5.177, 9.363, 7.543], [0.762, 10.841, 7.446]], "Ti": [[4.851, 7.431, 8.514], [1.696, 6.874, 7.231], [9.21, 8.628, 4.983], [6.03, 5.192, 6.416], [6.216, 10.133, 8.828], [9.41, 3.8, 9.322], [0.366, 6.782, 0.622], [7.991, 8.011, 1.725], [0.277, 10.675, 5.671], [5.668, 8.881, 5.772], [4.423, 3.936, 9.032], [3.635, 0.168, 4.648], [6.105, 1.278, 10.814], [3.009, 5.971, 10.957]]}}, "structure_relaxed_by_dft": {"cubic_cell_side_angstrom": 11.287, "positions_angstrom": {"Ge": [[1.878, 2.703, 10.862], [3.835, 1.597, 1.625], [9.352, 10.279, 8.08], [0.389, 3.278, 4.969], [11.043, 0.9, 3.029], [0.756, 9.063, 2.869], [0.72, 9.593, 8.681], [10.398, 6.213, 3.729], [9.034, 2.227, 0.641], [4.977, 6.066, 2.215], [2.42, 9.212, 0.088], [8.926, 6.077, 11.245], [3.02, 7.331, 4.226], [8.344, 3.326, 5.15], [7.754, 1.592, 7.637], [3.403, 3.319, 5.84], [1.142, 3.406, 7.966], [7.729, 4.652, 2.387]], "Hf": [[5.301, 9.033, 0.423], [1.899, 4.167, 2.543]], "O": [[4.334, 5.842, 9.372], [10.719, 3.895, 8.161], [10.061, 2.749, 10.625], [4.59, 4.566, 5.503], [2.455, 8.692, 3.278], [4.405, 5.468, 0.699], [8.859, 5.944, 2.933], [2.937, 1.402, 0.113], [10.564, 0.617, 4.706], [2.792, 4.134, 10.265], [7.978, 3.022, 8.574], [7.638, 4.82, 5.735], [1.795, 5.743, 1.221], [3.559, 3.19, 2.289], [5.603, 10.787, 10.495], [7.228, 9.358, 0.956], [2.019, 9.854, 9.805], [10.476, 5.376, 0.465], [5.628, 7.699, 2.026], [2.138, 3.972, 4.754], [7.532, 1.973, 5.939], [5.219, 2.706, 10.02], [1.578, 5.134, 7.709], [1.79, 6.901, 5.371], [5.522, 1.409, 1.212], [3.233, 3.258, 7.641], [0.994, 8.708, 0.994], [10.034, 3.422, 5.55], [7.839, 9.541, 8.5], [10.42, 9.859, 9.398], [3.664, 10.108, 0.898], [0.756, 2.335, 3.454], [9.467, 7.718, 0.489], [1.048, 3.174, 1.015], [8.719, 5.541, 9.629], [0.036, 7.307, 2.665], [1.974, 10.856, 5.09], [3.434, 5.95, 3.174], [9.901, 6.946, 5.233], [4.588, 7.62, 4.918], [5.049, 10.327, 4.964], [3.962, 1.741, 5.412], [7.854, 1.217, 11.106], [1.248, 2.242, 9.303], [8.132, 3.253, 3.437], [6.121, 5.017, 3.007], [7.426, 8.663, 5.509], [11.176, 9.231, 4.46], [3.16, 7.637, 7.794], [5.772, 4.198, 7.835], [7.461, 6.167, 0.95], [0.127, 4.788, 3.721], [8.82, 8.723, 3.213], [8.143, 3.741, 0.919], [0.573, 10.796, 2.355], [6.448, 0.656, 8.352], [3.556, 7.826, 11.144], [9.825, 9.732, 6.456], [3.45, 0.497, 2.904], [5.74, 8.386, 9.822], [1.312, 6.819, 10.376], [0.493, 8.057, 7.857], [5.881, 6.91, 7.142], [1.07, 2.491, 6.437], [9.754, 1.329, 1.94], [9.251, 0.714, 7.862], [5.149, 9.365, 7.524], [0.772, 10.816, 7.44]], "Ti": [[4.812, 7.424, 8.505], [1.665, 6.849, 7.21], [9.189, 8.615, 5.005], [6.015, 5.203, 6.401], [6.191, 10.128, 8.813], [9.409, 3.831, 9.302], [0.359, 6.778, 0.611], [8.019, 8.015, 1.731], [0.265, 10.669, 5.671], [5.643, 8.845, 5.766], [4.416, 3.925, 9.009], [3.621, 0.152, 4.631], [6.092, 1.275, 10.801], [2.988, 5.957, 10.922]]}}, "run_times": ["melt and quench on the learned potential PET-MAD-S 1.6 (with VASP's single points, to correct its pressure), 6 runs (99 to 102 atoms): 8,041 to 10,287 s each on 4 vCPUs (AMD EPYC).", "r²SCAN+rVV10 relaxation in VASP, 6 runs (99 to 102 atoms): 763 to 4,233 s each on 16 vCPUs (AMD EPYC).", "r²SCAN response to a field in VASP, 4 runs (99 to 102 atoms): 1,202 to 3,939 s each on 16 vCPUs (AMD EPYC, Intel Xeon).", "r²SCAN response to a field in VASP (again, by damped steps, as the Born charges had missed their sum rule), 2 runs (99 to 102 atoms): 2,443 to 3,836 s each on 16 vCPUs (AMD EPYC, Intel Xeon).", "r²SCAN+rVV10 force constants in VASP, 4 runs (99 to 102 atoms): 997 to 1,540 s each on 16 vCPUs (AMD EPYC, Intel Xeon).", "r²SCAN+rVV10 elastic constants in VASP, 6 runs (99 to 102 atoms): 2,394 to 4,674 s each on 16 vCPUs (AMD EPYC, Intel Xeon).", "HSE06 levels in VASP, 4 runs (99 to 102 atoms): 327 to 402 s each on 16 vCPUs (AMD EPYC, Intel Xeon).", "r²SCAN optical spectrum in VASP, 4 runs (99 to 102 atoms): 929 to 1,216 s each on 16 vCPUs (AMD EPYC)."]}